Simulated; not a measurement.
{"material": "amorphous C₅₂H₄₈ at 1.693 g/cm³", "nominal_atomic_percent": {"C": 52.0, "H": 48.0}, "how_its_cells_were_made": "Learned potentials (NEPs) cooled 6 melts of about 150 atoms (starting temperature 3900 to 4000 K) at 8.8 to 35 K/ps, at the stated density. Of several coolings of each, the amorphous one of lowest energy was annealed by the learned potential PET-MAD. The amorphous ones were 6 from NEP89. VASP, in r²SCAN+rVV10 without spin, then relaxed each glass's atoms at 0 K. Springs hindered gas molecules from forming while it was hot. The density is an input. So fast a quench leaves far more dangling bonds than a real film has, and the composition may really crystallise or unmix.", "remarks": ["Some of these results are doubtful; see the notes after them."], "cell": "Number 5 of 6. One cell's values scatter about the glass's.", "atoms_in_the_cell": {"C": 78, "H": 72}, "structure": {"method": "A learned potential's quench, last relaxed in r²SCAN+rVV10 by our DFT code.", "cubic_cell_side_angstrom": 9.967, "positions_angstrom": {"C": [[7.75, 6.11, 2.01], [7.86, 8.36, 3.1], [5.63, 0.15, 5.53], [3.44, 6.83, 1.35], [6.07, 1.99, 7.25], [3.03, 3.74, 4.19], [6.5, 4.32, 6.37], [5.2, 9.16, 6.66], [9.29, 3.67, 8.15], [7.15, 7.48, 8.13], [3.45, 6.12, 4.88], [6.06, 8.24, 0.2], [7.84, 9.86, 2.82], [4.47, 0.21, 7.52], [8.5, 7.47, 1.97], [8.42, 9.67, 0.45], [7.24, 7.82, 9.61], [4.43, 5.4, 9.53], [9.91, 8.74, 6.44], [0.94, 9.74, 6.88], [1.48, 4.5, 6.88], [7.01, 5.72, 3.32], [9.21, 0.34, 3.14], [0.97, 4.38, 5.49], [3.17, 0.53, 7.29], [6.52, 3.59, 1.41], [4.88, 9.77, 1.64], [0.21, 0.32, 2.15], [6.29, 3.73, 8.92], [6.09, 9.24, 1.18], [6.78, 3.32, 7.55], [4.19, 8.2, 6.03], [6.61, 8.76, 7.34], [2.95, 3.24, 0.44], [4.89, 4.11, 9.25], [9.68, 0.48, 0.73], [6.14, 1.48, 5.99], [3.59, 8.03, 0.44], [9.65, 5.06, 5.3], [7.05, 4.28, 3.76], [2.53, 0.21, 1.31], [0.8, 3.48, 7.89], [6.23, 6.25, 8.07], [0.78, 7.49, 8.42], [0.01, 7.14, 2.19], [6.67, 2.27, 4.89], [2.63, 1.91, 7.14], [1.58, 3.83, 4.42], [6.73, 3.76, 4.99], [5.19, 1.3, 8.16], [4.87, 6.56, 8.72], [8.44, 8.11, 0.49], [3.84, 4.81, 4.31], [1.21, 2.09, 7.54], [4.44, 7.3, 4.84], [0.71, 3.43, 3.25], [7.32, 0.09, 1.4], [9.69, 7.75, 7.38], [6.21, 5.59, 6.71], [2.7, 4.5, 0.96], [7.4, 3.38, 2.59], [4.79, 7.9, 9.48], [3.48, 5.56, 0.58], [8.45, 6.95, 7.48], [8.38, 8.07, 4.52], [2.28, 9.5, 6.84], [3.6, 2.48, 3.65], [8.29, 3.12, 7.45], [1.54, 0.02, 2.38], [3.69, 9.29, 1.22], [2.87, 8.34, 6.27], [4.13, 3.02, 9.7], [2.05, 9.47, 3.65], [9.27, 9.05, 5.22], [4.48, 1.72, 9.25], [0.42, 1.0, 7.42], [6.98, 3.4, 0.13], [9.47, 0.44, 4.61]], "H": [[2.49, 6.42, 4.44], [0.51, 0.81, 4.82], [0.94, 8.34, 9.09], [8.87, 7.11, 4.54], [6.74, 9.59, 8.04], [5.96, 5.98, 3.16], [6.79, 8.1, 3.09], [7.66, 1.91, 4.63], [0.66, 8.0, 2.04], [8.12, 9.96, 9.4], [6.73, 5.55, 8.74], [9.3, 5.04, 4.28], [0.46, 0.18, 0.0], [0.54, 6.62, 9.03], [8.57, 2.53, 6.59], [3.23, 5.96, 5.94], [4.28, 7.89, 3.94], [6.07, 2.0, 4.03], [3.81, 0.96, 9.6], [7.97, 2.97, 0.03], [7.04, 1.13, 1.26], [4.63, 8.69, 8.74], [0.36, 4.29, 2.68], [8.68, 6.02, 8.01], [8.41, 3.64, 2.28], [8.13, 6.64, 6.49], [2.64, 2.07, 6.05], [4.29, 6.83, 2.05], [9.33, 1.03, 7.65], [7.12, 0.33, 3.5], [1.32, 8.78, 4.12], [8.84, 4.75, 5.95], [1.31, 3.73, 8.83], [4.12, 6.63, 7.92], [2.24, 2.45, 0.6], [2.16, 7.67, 5.8], [6.39, 9.63, 4.92], [4.42, 2.67, 2.96], [2.96, 1.2, 1.49], [4.78, 0.31, 4.85], [2.84, 1.9, 3.13], [1.28, 5.5, 7.26], [9.06, 4.31, 9.0], [7.31, 6.31, 4.18], [1.91, 4.66, 1.67], [6.99, 6.11, 1.22], [4.86, 4.67, 4.01], [2.56, 4.34, 6.95], [8.84, 1.19, 5.1], [0.22, 6.73, 3.18], [7.48, 7.91, 5.13], [4.91, 0.75, 2.17], [2.69, 8.08, 9.78], [7.5, 2.33, 2.84], [5.47, 6.98, 4.74], [1.22, 2.77, 2.56], [6.04, 6.28, 5.9], [7.37, 8.96, 6.59], [2.54, 6.89, 1.96], [1.76, 7.3, 7.98], [2.07, 0.27, 0.32], [0.31, 6.38, 1.46], [9.79, 2.9, 3.61], [8.47, 5.35, 1.72], [9.48, 1.54, 0.52], [3.27, 2.68, 7.55], [9.87, 6.1, 5.58], [9.33, 7.75, 0.0], [5.53, 4.01, 1.59], [2.24, 0.26, 4.41], [2.99, 8.96, 3.48], [3.96, 1.86, 4.46]]}}, "density": {"method": "It's an input.", "g_per_cm3": 1.69}, "pressure": {"method": "The static pressure at that density, in r²SCAN+rVV10 by our DFT code.", "known_error": "It was within 1.5 GPa of VASP's in 19 films. It depends on the quench, and isn't a prediction of a deposited film's stress.", "gpa": 5.9}, "thermal_conductivity": {"method": "Calculated by the harmonic theory of Allen and Feldman, in r²SCAN+rVV10 without spin, by our plane-wave PAW DFT code. That relaxed the cell's atoms again at its volume, to 0.003 eV/Å, and found its force constants by perturbation theory, at 500 eV and the k-point (¼, ¼, ¼). They were interpolated to 4×4×4 wavevectors. The long-ranged forces of the Born charges are left out in this cell, where the filled and empty levels at that k-point, which may be a defect's, lie within 0.5 eV, and the levels there are smeared by 0.05 eV. A mode's diffusivity sums its couplings to the others by the heat flux, and we gave that sum's delta function a Gaussian's standard deviation of 2.5 meV, which is four spacings of the lower half of the modes. The modes have Bose–Einstein statistics, and the structure is frozen at every temperature. Anharmonicity, the long free paths of sound waves, any electrons' heat and a film's interfaces are left out.", "known_error": "It failed its check, and can read far too low. For 17 films of silicon nitride, silicon and carbon at room temperature, it gave a median 0.7 of the measured value, and 0.4 to 1.0 for eight in ten. It told them apart no better than one constant does. Hydrogenated silicon came out at a third of the measured value, and a bulk diamond-like carbon at under a tenth. Three carbon films read 0.8 to 1.5 at room temperature, and 0.4 to 0.9 at 100 K.", "at_300_k_w_per_m_k": 0.882, "along_x_y_and_z_at_300_k_w_per_m_k": [0.959, 0.917, 0.771], "by_temperature_w_per_m_k": {"100 K": 0.363, "150 K": 0.536, "200 K": 0.676, "250 K": 0.789, "300 K": 0.882, "400 K": 1.02, "500 K": 1.12, "600 K": 1.19}}, "notes_on_the_results": {"remarks": ["The cells together hold free molecules, which a real film might lose: 1 C4H8."]}, "run_times": ["r²SCAN+rVV10 relaxation, perturbation theory and Allen–Feldman sums in our DFT code (150 atoms): 591 s on 16 vCPUs (AMD EPYC)."]}